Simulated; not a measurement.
{"step": "Ta(HN(CH3)2)(N(CH3)2)(NH)* → Ta(N(CH3)2)(NH)* + HN(CH3)2*", "face": "ε-TaN(10-11)", "about": "Part of a network of reactions for the thermal atomic layer deposition of TaN on itself. The slab was cut from the crystal at rev-vdW-DF2's lattice (a = 5.210, c = 2.913 Å), and is 9.2 Å thick, with its lowest 58% of atoms held and N outermost. In rev-vdW-DF2 it had the lowest surface energy of 12 endings with the film's own formula, of 4 low-index faces that aren't polar, each in its smallest cell. In rev-vdW-DF2's tests of this slab with Cl, CO and an adatom, a finer k-mesh than the energies' moved an energy of adsorption by up to 0.02 eV (0.7%), a wider cell (where the site was the same) by 0.006 eV (0.3%), and more held layers by 0.03 eV (1.1%), where the percentages are of those energies' mean size. Vibrations are taken on a rigid slab, so by the reduced mass the stretch of a bond to one of its N, other than H's, can be a quarter or more too low. The film is taken to be this form of the crystal, though it may grow in another, or be amorphous.", "method": "Plane-wave PAW DFT in our DFT code. rev-vdW-DF2 made the structures and vibrations, from starts that learned potentials proposed, and r²SCAN+rVV10, optB88-vdW and RPBE are single points on those structures. optB88-vdW is close kin to rev-vdW-DF2, so their agreement shows little, and RPBE has no dispersion, so it binds large fragments too weakly. A star marks what is adsorbed. Each fragment is alone in its cell on a clean face, where a film that grows is crowded and rough. Energies are electronic, with no zero-point energy unless they say so. The slab is Ta48N48, with its lowest 56 atoms held, in a cell of 1.12 nm² by 27.5 Å, with a dipole correction. Its k-mesh is 2×2 shifted for structures and 3×3 shifted for energies, which are extrapolated from a Gaussian smearing of 0.2 eV. Each energy had a search for lower electronic states. rev-vdW-DF2's also tested for a magnet, and the other methods have spin only where it found one. Wavenumbers are with the slab held still, so by the reduced mass the stretch of a bond to one of its atoms is too low, by up to about half where that atom is much the lighter. Reactants and products are each at their lowest found, and apart, from runs that aren't among those timed here. Atoms count as bonded within 1.22 times the sum of their covalent radii plus 0.1 Å, and hollows of different stacking aren't told apart.", "search": "The learned potential PET-MAD began 18 scans and 40 guesses with the bonds half made, and refined the lowest, which it also tried at 24 other places. Another learned potential climbed from 32 copies of the lowest tops. DFT tried 4 of the lowest paths, and a lower one may exist. Moves between sites and conformers are taken to be faster than the step. One calculator jumped between all these structures, which is the likely cause of any warning on its trajectory's energy.", "known_errors": ["Against 15 barriers of small molecules on Ru, Rh, Ir and NiAl, derived from measurements (three are those of functionals that match molecular beams, one of them RPBE), the mean absolute error was 0.41 eV (46% of the mean size) in rev-vdW-DF2, 0.50 (55%) in r²SCAN+rVV10, 0.35 (39%) in optB88-vdW and 0.16 (18%) in RPBE. On average rev-vdW-DF2 put the 7 from the gas 0.56 eV (77%) too low, the 5 splittings on the surface 0.29 eV (31%) too low and the 3 recombinations 0.28 eV (22%) too high. In rev-vdW-DF2, 29 differences between them of over 0.2 eV (0.87 on average) were 58% off, and 86% had the right sign. So rev-vdW-DF2 missed our pass mark (0.2 eV and 25%, with differences under 50% off and 85% right in sign). RPBE met it. Trends between faces are barely tested. No measured case had a halogen, a precursor or a large ligand, or was on Mo or a silicide.", "In all 26 whole reactions that were checked against tabulated enthalpies (of metal halides, carbonyls and RuO₄), all four methods put the way from the gaseous precursor to the film too far uphill, by a mean 1.6 to 1.9 eV a molecule (47% to 57% of the mean size). Their spread doesn't show this error, and how it's shared among the steps is unknown.", "A random 162 steps were searched again on PET-MAD alone, about three times as hard and from another seed. In rev-vdW-DF2 its top was over 0.1 eV lower (about 14% of a typical barrier) in 24, and that much higher in 11. Only 10 of the lower ones were converged saddles that lead to the products, and those were at most 0.5 eV lower.", "As a test of the program alone, VASP made r²SCAN+rVV10 single points on the same structures for 1099 steps of smaller fragments without spin. Its barriers differed from our DFT code's by a mean 0.004 eV (0.6% of their mean size), and by at most 0.03."], "outcome": "The top is a saddle that was converged on DFT's forces, with a negative curvature along its mode. DFT relaxations from its two sides gave the structures before and after it. Those could stop at 0.05 eV/Å, so either may be a shelf and no true minimum.", "top_above_the_reactants_eV": {"rev-vdW-DF2": 1.29, "r²SCAN+rVV10": 1.43, "optB88-vdW": 1.31, "RPBE": 0.7, "range": "0.73 eV, 62% of their mean size (0.14 eV without RPBE)"}, "reaction_energy_eV": {"rev-vdW-DF2": -0.27, "r²SCAN+rVV10": -0.28, "optB88-vdW": -0.28, "RPBE": -0.41, "range": "0.14 eV, 45% of their mean size (0.01 eV without RPBE)", "signs": "agree"}, "rates": {"about": "By transition-state theory, at kT/h over the highest in free energy of the top and the two sides, with no tunnelling, diffusion or count of equivalent paths. Where two fragments meet, a constant is per site, and is to be multiplied by both coverages. The adsorbate's atoms vibrate harmonically on a rigid slab, with imaginary modes and those under 50 cm⁻¹ raised to that, which understates the entropy of what is loosely bound.", "°C": [200, 300, 400], "forward": {"rev-vdW-DF2_zero_point_change_to_the_top_eV": -0.08, "rev-vdW-DF2_prefactor_over_the_top_at_300_°C_per_s": "7.1e+14", "log10_rate_constant_per_s": {"rev-vdW-DF2": [1.9, 4.2, 5.9], "r²SCAN+rVV10": [0.4, 3.0, 4.8], "optB88-vdW": [1.6, 4.0, 5.7], "RPBE": [8.2, 9.4, 10.3], "range": [7.8, 6.4, 5.5], "range_without_RPBE": [1.5, 1.2, 1.1]}}, "backward": {"rev-vdW-DF2_zero_point_change_to_the_top_eV": -0.09, "rev-vdW-DF2_prefactor_over_the_top_at_300_°C_per_s": "3.6e+14", "log10_rate_constant_per_s": {"rev-vdW-DF2": [-1.2, 1.6, 3.6], "r²SCAN+rVV10": [-2.8, 0.3, 2.5], "optB88-vdW": [-1.6, 1.3, 3.3], "RPBE": [3.6, 5.6, 7.0], "range": [6.4, 5.3, 4.5], "range_without_RPBE": [1.6, 1.3, 1.1]}}}, "in_rev-vdW-DF2": {"apart": {"Ta(HN(CH3)2)(N(CH3)2)(NH)*": "Ta to 1 N and 4 Ta; N to 1 Ta; N to 2 Ta", "Ta(N(CH3)2)(NH)*": "Ta to 1 N and 4 Ta; N to 1 Ta (×2)", "HN(CH3)2*": "N to 1 Ta"}, "along_the_path": {"before": {"eV_against_the_top_on_the_structures_mesh": -0.58, "parting_Ta1–N6_Å": 2.44, "bonded": "Ta to 2 N and 4 Ta; N to 2 Ta"}, "top": {"eV_against_the_top_on_the_structures_mesh": 0.0, "parting_Ta1–N6_Å": 3.59, "bonded": "Ta to 2 N and 4 Ta; N to 2 Ta"}, "after": {"eV_against_the_top_on_the_structures_mesh": -0.22, "parting_Ta1–N6_Å": 4.14, "bonded": "Ta to 2 N and 4 Ta; H to 1 Ta; N to 1 Ta"}}, "at_the_top": {"bonds_to_the_slab_Å": {"Ta1–N(s)": [2.01, 2.1], "Ta1–Ta(s)": [2.77, 3.18, 3.24, 3.32], "N21–Ta(s)": [2.11, 2.61]}, "own_bonds_Å": {"C2–N6": 1.46, "N6–C8": 1.46, "Ta1–C12": 2.73, "Ta1–N16": 1.97, "C12–N16": 1.46, "N16–C17": 1.44, "Ta1–N21": 2.03}, "bader_charge_e": 0.36, "bader_charges_e": {"Ta1": 1.99, "C2": 0.32, "N6": -0.98, "C8": 0.34, "C12": 0.31, "N16": -1.16, "C17": 0.36, "N21": -1.44}, "work_function_eV": {"clean": 4.28, "with_it": 3.24}, "d_band_centre_of_the_bonded_atoms_when_clean_eV": 0.95, "largest_move_of_a_slab_atom_Å": 0.21, "wavenumbers_cm-1": "79i 37 40 55 61 64 74 82 93 97 132 145 187 194 212 224 269 288 291 302 383 476 535 578 641 705 802 909 930 995 1046 1054 1057 1111 1133 1147 1160 1225 1257 1370 1385 1389 1403 1414 1415 1420 1432 1435 1440 1449 1455 1466 2682 2827 2844 2869 2895 2907 2924 2940 2957 2987 2996 3012 3221 3432", "structure_Å": "Ta1 0.00 0.00 1.07; C2 1.78 3.79 2.58; H3 0.88 3.93 1.97; H4 1.54 4.02 3.63; H5 2.56 4.55 2.26; N6 2.26 2.42 2.47; H7 2.51 2.27 1.48; C8 3.44 2.16 3.29; H9 3.17 2.22 4.35; H10 4.27 2.87 3.09; H11 3.81 1.14 3.07; C12 -0.84 -0.47 3.62; H13 -0.26 -0.23 4.52; H14 -1.85 -0.82 3.92; H15 -0.34 -1.35 3.14; N16 -0.91 0.65 2.69; C17 -1.57 1.82 3.21; H18 -2.63 1.61 3.46; H19 -1.07 2.18 4.12; H20 -1.54 2.63 2.46; N21 1.71 -1.08 1.01; H22 2.16 -1.64 1.74; Ta(s) -1.45 0.06 -1.30; Ta(s) 0.50 2.65 -0.87; Ta(s) 0.57 -2.59 -0.79; N(s) 0.63 0.60 -0.85; Ta(s) 2.77 -0.04 -0.49; N(s) -1.01 -1.50 0.18"}}, "run_times": ["a search for a fragment's poses with the learned potential PET-MAD (118 atoms): 1,017 s on 16 vCPUs (AMD EPYC).", "a search for a step's saddles with the learned potential PET-MAD (118 atoms): 4,082 s on 16 vCPUs (Intel Xeon).", "rev-vdW-DF2 search for a saddle and its ends in our DFT code, with the learned potential PET-MAD choosing the steps, 2 runs (118 atoms): 988 to 2,741 s each on 16 vCPUs (AMD EPYC, Intel Xeon).", "rev-vdW-DF2 relaxation of a slab in our DFT code (96 atoms): 72 s on 16 vCPUs (AMD EPYC).", "rev-vdW-DF2 single point on a slab in our DFT code, with a search for lower electronic states, 3 runs (96 to 118 atoms): 88 to 1,484 s each on 16 vCPUs (AMD EPYC, Intel Xeon).", "r²SCAN+rVV10 single point on a slab in our DFT code, with a search for lower electronic states, 2 runs (96 to 118 atoms): 280 to 642 s each on 16 vCPUs (AMD EPYC).", "optB88-vdW single point on a slab in our DFT code, with a search for lower electronic states, 2 runs (96 to 118 atoms): 127 to 222 s each on 16 vCPUs (AMD EPYC, Intel Xeon).", "RPBE single point on a slab in our DFT code, with a search for lower electronic states, 2 runs (96 to 118 atoms): 103 s each on 16 vCPUs (AMD EPYC, Intel Xeon).", "searches for saddles and their ends with a learned potential, and not DFT (118 atoms): 36 s on one shared H100.", "rev-vdW-DF2 force constants of an adsorbate by finite differences in our DFT code, 4 runs (118 atoms): 874 to 1,441 s each on 16 vCPUs (AMD EPYC)."]}